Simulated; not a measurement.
{"formula": "Li2MnSnS4", "space_group": "Pna2_1", "property": "dielectric response", "method": {"name": "r²SCAN finite displacements for the vibrations and the Born charges, by forces and Berry phases, and HSE06 perturbation theory for the electronic permittivity, at 0 K, in its magnetic order", "program": "dft", "known_error": "In our tests of this method on magnetic insulators in which HSE06 gave a value, most of them with a U, the electronic permittivity was typically 5% from the measured one (12 crystals, whose mean errors reached 10%), and the static one typically 7% (15, many measured at room temperature, whose mean errors reached 21%)."}, "notes": ["The indices and the reflectance, at normal incidence, hold well below the gap and above the vibrations, and the polarisability is by Clausius and Mossotti's relation. A single permittivity is a mean over directions, and the single index and the reflectance follow from the mean electronic permittivity. The principal indices are listed lowest first, and the birefringence is their spread.", "Tensors have x along a and y in the plane of a and b, and a Born tensor is that of the atom at its site's listed position, with a row for each direction of the field. An element's sites are numbered in the structure's order.", "The listed frequencies are harmonic, at Γ and transverse, with each degenerate set given once. Stability away from Γ wasn't calculated.", "The static permittivity is for a cell that keeps its shape, so it leaves out any part from a piezoelectric strain.", "The values leave out spin–orbit coupling.", "The remaining notes are on the crystal's structure and ground state.", "r²SCAN can choose the wrong magnetic order, or give one to a crystal that really has none."], "caution": "Some of these results are doubtful; see the notes after them.", "structure": {"cell": {"a": 13.689, "b": 8.01, "c": 6.45}, "sites": [["Li", "4a", 0.0803, 0.2467, 0], ["Li", "4a", 0.1648, 0.9977, 0.4978], ["Mn", "4a", 0.1657, 0.4935, 0.4969], ["Sn", "4a", 0.0852, 0.7441, 0.9961], ["S", "4a", 0.0804, 0.2478, 0.6189], ["S", "4a", 0.0887, 0.7439, 0.6226], ["S", "4a", 0.1669, 0.4983, 0.1215], ["S", "4a", 0.1668, 0.9916, 0.1184]], "relaxed_in": "r²SCAN", "starting_structure": "a calculated one from the Materials Project"}, "values": {"static_permittivity": 6.98, "electronic_permittivity": 4.4, "ionic_permittivity": 2.58, "refractive_index": 2.1, "principal_refractive_indices": [2.066, 2.109, 2.119], "birefringence": 0.052, "reflectance_below_the_gap": 0.126, "electronic_polarisability_Å3_per_formula_unit": 22.4, "static_permittivity_tensor": [[7.02, 0, 0], [0, 6.63, 0], [0, 0, 7.3]], "electronic_permittivity_tensor": [[4.45, 0, 0], [0, 4.27, 0], [0, 0, 4.49]], "born_charges_e": [{"site": "Li1", "mean": 1.06, "tensor": [[0.94, -0.11, 0.09], [-0.14, 1.16, -0.03], [-0.17, 0.1, 1.07]]}, {"site": "Li2", "mean": 1.05, "tensor": [[1.03, -0.21, -0.01], [0.07, 1.08, 0.18], [-0.01, -0.16, 1.05]]}, {"site": "Mn", "mean": 1.85, "tensor": [[2.0, 0.36, 0.04], [-0.23, 1.6, -0.3], [-0.2, 0.31, 1.94]]}, {"site": "Sn", "mean": 3.03, "tensor": [[3.02, 0.35, -0.09], [0.21, 2.88, 0.19], [0.18, -0.37, 3.18]]}, {"site": "S1", "mean": -1.74, "tensor": [[-2.2, -0.29, -0.13], [-0.18, -1.51, 0.12], [-0.05, 0, -1.5]]}, {"site": "S2", "mean": -1.73, "tensor": [[-1.35, 0.11, 0.1], [0.18, -1.6, -0.25], [0.12, -0.19, -2.23]]}, {"site": "S3", "mean": -1.7, "tensor": [[-1.38, 0.08, -0.11], [0.28, -1.71, 0.33], [-0.12, 0.37, -2.02]]}, {"site": "S4", "mean": -1.81, "tensor": [[-2.06, -0.33, 0.03], [-0.47, -1.9, -0.2], [0, -0.13, -1.49]]}], "infrared_active_frequencies_cm-1": [45, 54, 55, 61, 73, 75, 87, 91, 97, 99, 104, 104, 106, 110, 111, 122, 122, 124, 139, 140, 141, 147, 153, 164, 179, 182, 196, 234, 237, 244, 260, 261, 263, 270, 270, 276, 284, 284, 287, 318, 320, 321, 322, 325, 329, 333, 333, 335, 335, 337, 341, 343, 343, 343, 345, 345, 345, 348, 350, 350, 350, 355, 357, 357, 360, 369, 374, 384, 400], "permittivity_that_each_adds": [0.0, 0.0, 0.0, 0.0, 0.0, 0.0, 0.0, 0.0, 0.0, 0.0, 0.02, 0.02, 0.0, 0.0, 0.02, 0.0, 0.0, 0.04, 0.07, 0.03, 0.15, 0.01, 0.0, 0.0, 0.0, 0.0, 0.0, 0.0, 0.0, 0.03, 0.0, 0.04, 0.06, 0.12, 0.01, 0.06, 0.16, 0.04, 0.02, 0.14, 0.0, 0.05, 0.0, 0.03, 0.1, 0.02, 0.01, 0.0, 0.15, 0.12, 0.0, 0.13, 0.01, 0.03, 0.11, 0.12, 0.01, 0.03, 0.34, 0.0, 0.01, 0.01, 0.0, 0.0, 0.08, 0.01, 0.14, 0.0, 0.01], "other_optical_frequencies_cm-1": [48, 59, 64, 77, 105, 119, 126, 142, 150, 176, 225, 261, 276, 298, 322, 328, 334, 343, 343, 345, 348, 354, 366, 390], "highest_polar_longitudinal_frequency_cm-1": 421}, "ground_state": {"method": "r²SCAN", "program": "dft", "energy_above_hull_meV_per_atom": 0, "magnetic_order": "antiferromagnetic"}, "notes_on_the_results": {"notes": ["Those differ slightly, which adds to the error of any difference between the runs, and can by itself fail a check.", "Perturbation theory here doesn't take r²SCAN with spin, so the electronic permittivity is HSE06's, on the same structure. The field's k-mesh was a little too coarse. So HSE06's response is corrected by half of the change that PBEsol+U shows from that mesh to a converged one, since HSE06's electronic permittivity changed by about that share in our tests. Uncorrected, the mean electronic permittivity is 4.35.", "Of the 2.58 that the ions add to the mean permittivity, 0.34 comes from the vibration at 350 cm⁻¹ (kinetic energy 72% Li and 25% S). The lowest vibration that adds 0.1 or more is at 141 cm⁻¹ (59% S, 20% Sn and 12% Li), and adds 0.15. The polar vibrations' mean frequency, weighted by what each adds and taken over inverse squares, is 260 cm⁻¹. That leaves out those under 124 cm⁻¹, which together add only 0.07.", "The lowest optical vibration's kinetic energy is 48% Sn, 36% S and 12% Mn, and the highest one's 49% Li and 41% S.", "For comparison, the crystal was relaxed again and calculated wholly in PBEsol, with a U of 3.9 eV on Mn. Its volume there is 0.9% smaller. Its gap on the k-mesh is then 2.16 eV. That gives a mean electronic permittivity of 4.96 and a static one of 7.48, with the lowest vibration at 41 cm⁻¹. That relaxation, and any run in PBEsol with phonons or Berry phases, count in this record's times, but not in its values.", "The remaining notes are on the crystal's structure and ground state.", "Without a U, the gap in r²SCAN of a compound with moments on an open d shell can be several times too narrow."]}, "run_times": {"this_property": ["r²SCAN finite-difference Γ-point phonons with their ground state (32 atoms, 24 k-points, spin-polarised): 37 min on 16 vCPUs (Intel Xeon).", "r²SCAN single point with Berry-phase polarisation, 49 runs (32 atoms, 60 k-points, spin-polarised): 39 s to 2.6 min each on 16 vCPUs, summing to 71 min.", "HSE06 single point (32 atoms, 8 k-points, spin-polarised): 1.9 min on 16 vCPUs (Intel Xeon).", "HSE06 DFPT permittivity and Born charges with their ground state (32 atoms, 8 k-points, spin-polarised): 60 min on 32 vCPUs (Intel Xeon).", "PBEsol+U single point (32 atoms, 18 k-points, spin-polarised): 72 s on 4 vCPUs (Intel Xeon).", "PBEsol+U single point, 2 runs (32 atoms, 60 k-points, spin-polarised): 43 to 63 s each on 16 vCPUs (Intel Xeon).", "PBEsol+U single point with band energies, 5 runs (32 atoms, 60 k-points, spin-polarised): from 28 s (bands at 5 k-points) to 3.7 min (bands at 102 k-points) on 16 vCPUs (Intel Xeon), summing to 8.3 min.", "PBEsol+U DFPT permittivity and Born charges with their ground state (32 atoms, 8 k-points, spin-polarised): 6.0 min on 16 vCPUs (Intel Xeon).", "PBEsol+U DFPT permittivity and Born charges with their ground state (32 atoms, 24 k-points, further k-points of its own for the field's response, spin-polarised): 6.7 min on 16 vCPUs (Intel Xeon).", "PBEsol+U relaxation (32 atoms, 18 k-points, spin-polarised, 5 steps): 42 s on 16 vCPUs (Intel Xeon).", "PBEsol+U DFPT Γ-point phonons, permittivity and Born charges with their ground state (32 atoms, 24 k-points, further k-points of its own for the field's response, spin-polarised): 20 min on 16 vCPUs (Intel Xeon).", "Together these used 73 vCPU-hours."]}}